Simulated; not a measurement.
{"film": "amorphous In–Ga–Zn oxide (In:Ga:Zn = 1:2:1)", "defect": "one added H", "series": "Added H atoms in amorphous In–Ga–Zn oxide (In:Ga:Zn = 1:2:1), from site to site", "method": "Plane-wave PAW DFT in our DFT code, at the one k-point (¼, ¼, ¼) and at the film's own fixed lattice. r²SCAN found the structures, with the middle of a smooth cutoff at 330 eV in the searches and then at 540 eV. HSE06, DD-PBE0 and HISS are single points at those structures, at 510 eV. DD-PBE0 has 1/ε∞ = 0.287 of exact exchange, by the film's calculated ε∞, and HISS is a double range-separated hybrid. An even number of electrons was relaxed without spin, and then tested for a lower magnetic state in r²SCAN, but in the hybrids only at saddles with a narrow gap. \"HSE06, relaxed\" is no single point, but has each structure converged again in HSE06. At each charge DFT relaxed starting structures about the site, and for a full shell that stayed there a learned potential proposed more. The lowest form at the site was taken, which needn't be the lowest in the cell. Where hops were searched, it then settled, step by step, into any lower minimum that it reaches with its electrons kept, either over less than 0.2 eV or, if that minimum is no hop away, by a way no higher than its lowest hop. Values are for the settled form unless they say otherwise. H was searched throughout one sphere, of radius 3.5 Å about an O, so its forms lie at different places. At +1 it's a hydroxyl. At −1 it was searched as H⁻ on metal, and separately as a hydroxyl beside two electrons that metals trap within 4.2 Å of the H, and a level takes the lower of those in each method unless it says otherwise. That second search mostly began by drawing two metals together as the O between them made way. It had no learned potential, hops or settling, so how fast its form arises is unknown, and charge 0 wasn't started from it. A hop moves an O or H by over 1.5 Å to another site, or changes what an H is bonded to. It keeps any trapped electrons at every minimum and saddle on its way, and in r²SCAN has a barrier back of at least 0.15 eV. Its barrier is r²SCAN's highest saddle over the start, with no zero-point energy or correction for images. Where it has several, those within 0.1 eV of that one were tested too, and some lower ones, as where its prefactor is large. Its rate adds the waiting time over any of them that lengthens the wait by a quarter or more in some method. An untested one may still be the slowest. A rate is along that one way, and counts no time in any minimum but the start. A hop's end may fall further. A single hop may be undone, so these aren't the activation energies of diffusion. Climbing-image nudged elastic bands (NEBs) ran towards the likeliest neighbouring minima. A saddle was sought at each hump, and any that converged was relaxed down both sides, until saddles, or NEBs with no hump, joined the two ends, or a few rounds had run. The lowest hops found are given, with each sort of end in turn. Rates are from harmonic transition-state theory with quantum modes and no thermal expansion, times Skodje and Truhlar's tunnelling factor for a parabolic barrier. A prefactor is one saddle's rate divided by exp(−barrier/kT), so it includes the zero-point energy, which the barrier leaves out. Every method's rate has r²SCAN's prefactor, in which any other mode within 15 cm⁻¹ of zero counts as 15. The modes are the whole cell's, at the lower cutoff. Structures and charges are r²SCAN's. In, Ga and Zn count as bonded to O within 2.65, 2.35 and 2.5 Å, and to H within 2.45, 2.2 and 2.25. A bond to O is broken or made if it passes that by 0.15 Å on both sides. Coordinates are in Å from the O, the vacant site, the H or the middle of two H.", "film's_making": "The film is modelled by 8 cubic, periodic and stoichiometric cells of 171 atoms, with no surface and no hydrogen of their own. A learned potential cooled each from a melt, at 10 K/ps from 1,900 to 700 K, at no pressure. r²SCAN relaxed the cells to zero pressure, though a cube keeps a shear stress of about 1 GPa, and aged them: it put a vacancy (neutral, and +2) or a proton at each O, or a hydride beside each metal atom, relaxed, undid that and relaxed again, and kept any form that was over 0.04 eV lower with no O–O or metal–metal bond. A wider search can still find lower ones. A sputtered or ALD film isn't made so, and its structure may differ.", "known_errors": "At 34 sites r²SCAN's search was repeated with twice the effort and another seed. Of their 50 lowest barriers, 37 stayed within 0.05 eV. The rest moved by a median of 24%, and three several-fold, mostly as the defect began in another form. At the full cutoff and with opposite finite differences, 12 hops' r²SCAN prefactors moved by 0.08 of a decade (root mean square; 20%), but the harmonic approximation itself wasn't tested. Converged again in cells eight times as large, in r²SCAN at the lower cutoff, 61 barriers moved by 0.10 eV (root mean square; 12% of their mean), and most where the defect rearranges the film widely. Nine more had saddles whose filled level lay over r²SCAN's conduction edge or within 0.3 eV of it, and at least four of those ionised. Even with their electrons kept at the defect, the nine fell by 25% on average (17% in HSE06 at those structures), and two by over 75%. At the same structures, 31 r²SCAN barriers differed in VASP by 0.05 eV (root mean square; 6%). Against the RPA at the same structures, 36 barriers of defects with H were on average 12% lower in r²SCAN, and 7 to 8% in HSE06 and DD-PBE0, while HISS's scattered by 12%. For 24 of bare vacancies, the root mean square difference was 5% in HSE06 and DD-PBE0, 10% in r²SCAN and 14% in HISS. ", "lab_check": "We found no measurement of single hops in a film, or of H⁻'s, so only H⁺'s long-range diffusion was tested. For H⁺ in crystalline In₂O₃, HSE06's diffusivity at 450 °C was 6 times the measured one, within our bar of 30 times, but its activation energy was 44% (0.21 eV) too high, which misses our bar of 25%. In amorphous InGaZnO₄, HSE06's diffusivity (a geometric mean of eight cells) was off from four measured ones by a factor of 12 (from the logarithms' root mean square), within the bar of 30, being about 12 times too low at 100 °C and 19 times too high at 400. Its activation energy was 54% (0.44 eV) over the slope through those four, which misses the bar of 25%, and the other methods' were 46 to 68% over. The search was widened after the first comparison, in which HSE06 had a factor of 14 and 61%. The four are from one study, by way of a later paper's figure, of films rich in H whose ratio we took to be 1:1:1, and don't lie on one line: deuterium's slope up to 200 °C is 0.89 eV, and H's from 300 °C is 1.29. In crystalline ZnO, where we set no bar as measured slopes disagree, HSE06's diffusivity at 300 °C was about 85 times two measured ones, which traps may lower. Models of films' anneals and transistors' drift that were built on like calculations have missed their tests against measurements.", "cell": {"atoms": "In18 Ga36 Zn18 O99", "side_Å": 12.86, "film's_density_g/cm³": 5.66}, "site": "cell 1, site 118, an O that was chosen at random, apart from its cell's others", "charges": [{"charge": "+1", "start": {"hydrogen_is": "a hydroxyl", "hydrogen": [{"nearest_O_Å": 0.981, "next_O_Å": 1.87, "between_those_O_Å": 2.83, "nearest_O's_metals": "Ga at 1.91 Å (4 O), Ga at 1.99 Å (5 O)", "Bader_charge_e": 0.61}]}, "search": "35 relaxations at neighbouring places, 61 NEBs and 74 saddles", "hops": [{"hop": "the proton moves to another O", "saddles_on_the_way": 3, "H_moves_Å": [1.76], "film's_change": {"furthest_move": "Zn by 0.90 Å", "move_over_0.5_Å": "1 Zn, 2 Ga and 3 O", "bonds_broken": "1 Ga–O and 1 Zn–O", "bonds_made": "1 Ga–O and 1 Zn–O"}, "saddle": {"its_unstable_mode_moves_most": "H", "hydrogen": [{"nearest_O_Å": 1.15, "next_O_Å": 1.32, "between_those_O_Å": 2.45, "nearest_O's_metals": "Ga at 1.93 Å (4 O), Zn at 2.00 Å (4 O), In at 2.37 Å (6 O)", "Bader_charge_e": 0.61}], "atoms_within_3.5_Å_of_the_moving_H_xyz": "H 0.00 0.00 0.00; O -0.58 0.74 0.66; O 0.92 -0.61 -0.72; Ga 0.85 1.97 0.25; Ga 0.98 -2.18 0.32; Zn -2.34 0.86 -0.30; O 0.20 -1.76 2.01; O 2.44 1.21 0.73; Ga 0.95 -0.65 -2.57; In -0.58 0.05 2.92; O -0.71 -2.88 -0.43; O 0.66 2.67 -1.42; O -0.50 0.36 -3.15; O -3.15 -0.78 -0.78", "imaginary_wavenumber_cm⁻¹": 543}, "end": {"hydrogen_is": "a hydroxyl", "hydrogen": [{"nearest_O_Å": 0.985, "next_O_Å": 1.99, "between_those_O_Å": 2.88, "nearest_O's_metals": "Ga at 1.97 Å (4 O), Zn at 2.07 Å (4 O), In at 2.44 Å (6 O)", "Bader_charge_e": 0.61}]}, "end_over_the_start_eV": {"r²SCAN": 0.55, "HSE06": 0.46, "DD-PBE0": 0.42, "HISS": 0.27, "HSE06, relaxed": 0.46}, "barrier_eV": {"r²SCAN": 0.83, "HSE06": 0.77, "DD-PBE0": 0.75, "HISS": 0.67, "HSE06, relaxed": 0.77}, "barrier's_range_across_methods": {"eV": 0.16, "percent_of_their_mean": 22}, "zero-point_change_eV": -0.08, "other_saddles_that_slow_it": [{"over_r²SCAN's_highest_eV": {"r²SCAN": -0.03, "HSE06": -0.05, "DD-PBE0": -0.06, "HISS": -0.08}, "imaginary_wavenumber_cm⁻¹": 25, "zero-point_change_eV": 0.01, "prefactor_THz": {"100 °C": 2.5, "250 °C": 2.6, "400 °C": 2.6}}], "rates": {"100 °C": {"prefactor_THz": 57.0, "log10_of_the_rate_per_second": {"r²SCAN": 1.6, "HSE06": 2.6, "DD-PBE0": 2.9, "HISS": 4.3, "HSE06, relaxed": 2.5}, "range_in_decades": 2.7, "H's_rate_over_D's": 1.4}, "250 °C": {"prefactor_THz": 28.0, "log10_of_the_rate_per_second": {"r²SCAN": 4.6, "HSE06": 5.3, "DD-PBE0": 5.6, "HISS": 6.6, "HSE06, relaxed": 5.3}, "range_in_decades": 1.9, "H's_rate_over_D's": 1.3}, "400 °C": {"prefactor_THz": 18.0, "log10_of_the_rate_per_second": {"r²SCAN": 6.3, "HSE06": 6.9, "DD-PBE0": 7.1, "HISS": 7.8, "HSE06, relaxed": 6.9}, "range_in_decades": 1.5, "H's_rate_over_D's": 1.3}}, "notes": ["Its rates, and H's over D's (in r²SCAN), count the other saddle given too, while the barrier and the prefactor beside them are those of r²SCAN's highest alone. A height over it is from single points at both saddles, as the search left them, with spin tested only at a narrow gap. Relaxed HSE06 takes HSE06's."]}, {"hop": "the proton moves to another O", "saddles_on_the_way": 2, "H_moves_Å": [3.1], "film's_change": {"furthest_move": "Zn by 1.01 Å", "move_over_0.5_Å": "1 Zn, 2 Ga and 2 O", "bonds_broken": "2 Ga–O and 3 Zn–O", "bonds_made": "2 Ga–O and 2 Zn–O"}, "saddle": {"its_unstable_mode_moves_most": "H", "hydrogen": [{"nearest_O_Å": 0.976, "next_O_Å": 2.11, "between_those_O_Å": 2.78, "nearest_O's_metals": "Ga at 1.92 Å (4 O), Ga at 1.97 Å (5 O), Zn at 2.49 Å (5 O)", "Bader_charge_e": 0.59}], "atoms_within_3.5_Å_of_the_moving_H_xyz": "H 0.00 0.00 0.00; O -0.61 0.72 0.24; O -0.22 -2.00 0.64; Ga -0.78 0.33 2.11; Ga -1.99 0.57 -1.15; O 1.10 -1.24 -1.73; Ga -0.39 -2.22 -1.16; O 0.88 -0.36 2.44; Zn 0.93 2.24 -1.01; O -0.37 1.24 -2.30; Ga 1.34 -1.91 1.57; O 2.48 1.29 -0.35; O -1.85 -1.18 -1.79; Zn 2.71 -0.61 -0.74; Ga 0.77 -0.03 -3.07; O -3.39 0.54 0.11", "imaginary_wavenumber_cm⁻¹": 82}, "end": {"hydrogen_is": "a hydroxyl", "hydrogen": [{"nearest_O_Å": 0.971, "next_O_Å": 2.24, "between_those_O_Å": 3.11, "nearest_O's_metals": "Ga at 1.90 Å (4 O), Ga at 1.97 Å (5 O)", "Bader_charge_e": 0.59}]}, "end_over_the_start_eV": {"r²SCAN": 0.5, "HSE06": 0.44, "DD-PBE0": 0.39, "HISS": 0.22, "HSE06, relaxed": 0.44}, "barrier_eV": {"r²SCAN": 0.88, "HSE06": 0.86, "DD-PBE0": 0.84, "HISS": 0.77, "HSE06, relaxed": 0.84}, "barrier's_range_across_methods": {"eV": 0.11, "percent_of_their_mean": 13}, "zero-point_change_eV": 0.01, "rates": {"100 °C": {"prefactor_THz": 8.6, "log10_of_the_rate_per_second": {"r²SCAN": 1.1, "HSE06": 1.4, "DD-PBE0": 1.6, "HISS": 2.6, "HSE06, relaxed": 1.5}, "range_in_decades": 1.5, "H's_rate_over_D's": 1.0}, "250 °C": {"prefactor_THz": 10.0, "log10_of_the_rate_per_second": {"r²SCAN": 4.6, "HSE06": 4.8, "DD-PBE0": 4.9, "HISS": 5.6, "HSE06, relaxed": 4.9}, "range_in_decades": 1.0, "H's_rate_over_D's": 1.0}, "400 °C": {"prefactor_THz": 11.0, "log10_of_the_rate_per_second": {"r²SCAN": 6.5, "HSE06": 6.6, "DD-PBE0": 6.8, "HISS": 7.3, "HSE06, relaxed": 6.7}, "range_in_decades": 0.8, "H's_rate_over_D's": 1.0}}}, {"hop": "the proton moves to another O", "saddles_on_the_way": 2, "H_moves_Å": [2.86], "film's_change": {"furthest_move": "Zn by 1.02 Å", "move_over_0.5_Å": "1 Zn, 2 Ga and 2 O", "bonds_broken": "2 Ga–O and 1 Zn–O", "bonds_made": "2 Ga–O and 1 Zn–O"}, "saddle": {"its_unstable_mode_moves_most": "H", "hydrogen": [{"nearest_O_Å": 1.194, "next_O_Å": 1.31, "between_those_O_Å": 2.37, "nearest_O's_metals": "Ga at 1.92 Å (5 O), Ga at 2.01 Å (5 O), Ga at 2.20 Å (5 O)", "Bader_charge_e": 0.59}], "atoms_within_3.5_Å_of_the_moving_H_xyz": "H 0.00 0.00 0.00; O 0.31 -0.25 1.13; O -1.00 -0.04 -0.84; Ga -1.61 -0.24 1.02; O 1.82 -0.23 -1.14; Ga 1.48 -1.72 0.00; Zn -1.04 1.69 -1.67; O -0.06 -2.65 -0.25; Ga 2.16 1.57 -0.79; O 0.62 2.56 -1.14; Ga 1.96 0.12 2.21; O -2.29 1.53 1.16; In -1.18 -1.99 -1.95; O 2.45 1.52 1.04; O -2.74 -1.75 0.84; O 2.71 -1.46 1.39", "imaginary_wavenumber_cm⁻¹": 1223}, "end": {"hydrogen_is": "a hydroxyl", "hydrogen": [{"nearest_O_Å": 0.999, "next_O_Å": 1.61, "between_those_O_Å": 2.61, "nearest_O's_metals": "Zn at 1.99 Å (4 O), Ga at 2.00 Å (5 O), In at 2.44 Å (5 O)", "Bader_charge_e": 0.61}]}, "end_over_the_start_eV": {"r²SCAN": 0.02, "HSE06": -0.04, "DD-PBE0": -0.07, "HISS": -0.22, "HSE06, relaxed": -0.04}, "barrier_eV": {"r²SCAN": 1.17, "HSE06": 1.15, "DD-PBE0": 1.13, "HISS": 1.03, "HSE06, relaxed": 1.15}, "barrier's_range_across_methods": {"eV": 0.14, "percent_of_their_mean": 13}, "zero-point_change_eV": -0.06, "rates": {"100 °C": {"prefactor_THz": 67.0, "log10_of_the_rate_per_second": {"r²SCAN": -2.0, "HSE06": -1.7, "DD-PBE0": -1.4, "HISS": -0.1, "HSE06, relaxed": -1.7}, "range_in_decades": 1.9, "H's_rate_over_D's": 6.4}, "250 °C": {"prefactor_THz": 18.0, "log10_of_the_rate_per_second": {"r²SCAN": 2.0, "HSE06": 2.2, "DD-PBE0": 2.4, "HISS": 3.3, "HSE06, relaxed": 2.2}, "range_in_decades": 1.4, "H's_rate_over_D's": 3.3}, "400 °C": {"prefactor_THz": 10.0, "log10_of_the_rate_per_second": {"r²SCAN": 4.2, "HSE06": 4.4, "DD-PBE0": 4.5, "HISS": 5.3, "HSE06, relaxed": 4.4}, "range_in_decades": 1.1, "H's_rate_over_D's": 2.5}}}], "notes": ["The search ended while the defect was still finding lower forms, so few of this one's hops were tried."]}, {"charge": "−1", "start": {"hydrogen_is": "H on metal", "hydrogen": [{"nearest_O_Å": 2.395, "its_metals": "Ga at 1.58 Å (3 O), Zn at 2.05 Å (4 O)", "Bader_charge_e": -0.44}]}, "search": "22 relaxations at neighbouring places, 17 NEBs and 20 saddles", "ionising": "It can give electrons to the conduction band, as it becomes a hydroxyl. In r²SCAN the lowest such way found has its top 1.33 eV over the start. That is only an upper bound, and has no rate, since the band lies well over its true edge at this k-point.", "hops": [{"hop": "H moves among the metals", "saddles_on_the_way": 1, "H_moves_Å": [4.86], "film's_change": {"furthest_move": "O by 0.78 Å", "move_over_0.5_Å": "5 O", "bonds_broken": "1 Ga–O and 2 Zn–O", "bonds_made": "2 Ga–O and 1 Zn–O"}, "saddle": {"its_unstable_mode_moves_most": "H", "hydrogen": [{"nearest_O_Å": 2.291, "its_metals": "Zn at 1.74 Å (4 O), Ga at 2.08 Å (5 O), Zn at 2.24 Å (4 O)", "Bader_charge_e": -0.47}], "atoms_within_3.5_Å_of_the_moving_H_xyz": "H 0.00 0.00 0.00; Zn -1.36 1.00 0.42; Ga 1.16 0.58 1.62; Zn -0.31 -2.10 0.73; O 0.32 2.11 0.82; O -2.12 -1.03 0.51; O 1.25 -1.32 1.66; O -0.28 -2.16 -1.29; O 1.13 0.42 -2.37; O -0.52 0.53 2.66; Ga 1.49 -1.54 -1.90; O -1.94 0.36 -2.15; Ga -2.08 -1.45 -1.47; In 1.50 2.36 -0.89; O 2.81 1.08 0.39; Ga -0.43 1.09 -3.12; O -0.39 2.73 -1.99", "imaginary_wavenumber_cm⁻¹": 70}, "end": {"hydrogen_is": "H on metal", "hydrogen": [{"nearest_O_Å": 2.334, "its_metals": "Zn at 1.73 Å (3 O), In at 1.86 Å (4 O)", "Bader_charge_e": -0.4}]}, "end_over_the_start_eV": {"r²SCAN": -0.01, "HSE06": 0.03, "DD-PBE0": 0.03, "HISS": 0.09, "HSE06, relaxed": 0.01}, "barrier_eV": {"r²SCAN": 1.18, "HSE06": 1.21, "DD-PBE0": 1.23, "HISS": 1.35, "HSE06, relaxed": 1.21}, "barrier's_range_across_methods": {"eV": 0.17, "percent_of_their_mean": 14}, "zero-point_change_eV": -0.06, "rates": {"100 °C": {"prefactor_THz": 230.0, "log10_of_the_rate_per_second": {"r²SCAN": -1.6, "HSE06": -1.9, "DD-PBE0": -2.2, "HISS": -3.8, "HSE06, relaxed": -1.9}, "range_in_decades": 2.3, "H's_rate_over_D's": 1.3}, "250 °C": {"prefactor_THz": 180.0, "log10_of_the_rate_per_second": {"r²SCAN": 2.9, "HSE06": 2.6, "DD-PBE0": 2.4, "HISS": 1.3, "HSE06, relaxed": 2.6}, "range_in_decades": 1.6, "H's_rate_over_D's": 1.2}, "400 °C": {"prefactor_THz": 160.0, "log10_of_the_rate_per_second": {"r²SCAN": 5.4, "HSE06": 5.2, "DD-PBE0": 5.0, "HISS": 4.1, "HSE06, relaxed": 5.2}, "range_in_decades": 1.3, "H's_rate_over_D's": 1.1}}}, {"hop": "H moves among the metals", "saddles_on_the_way": 1, "H_moves_Å": [2.73], "film's_change": {"furthest_move": "O by 1.61 Å", "move_over_0.5_Å": "5 O, 3 Zn and 1 In", "bonds_broken": "2 In–O, 3 Ga–O and 4 Zn–O", "bonds_made": "2 In–O, 3 Ga–O and 4 Zn–O"}, "saddle": {"its_unstable_mode_moves_most": "H", "hydrogen": [{"nearest_O_Å": 2.346, "its_metals": "Ga at 1.75 Å (5 O), Ga at 1.83 Å (4 O)", "Bader_charge_e": -0.47}], "atoms_within_3.5_Å_of_the_moving_H_xyz": "H 0.00 0.00 0.00; Ga -0.69 1.45 -0.71; Ga 1.04 -1.43 0.49; O 1.01 2.09 -0.35; O -0.73 -1.96 1.20; O -2.41 0.68 0.38; O 0.86 -2.16 -1.23; O 2.59 -0.24 0.49; O -0.98 0.27 -2.47; Ga -2.45 -1.19 0.87; In 2.73 1.20 -1.08; O -2.38 -2.00 -0.91; Ga -0.81 -2.97 -1.26; O -1.29 3.07 0.20; In 0.79 -1.04 -3.18; Zn -2.02 1.40 2.41; O -0.17 2.07 2.78; In 1.47 2.77 1.48", "imaginary_wavenumber_cm⁻¹": 93}, "end": {"hydrogen_is": "H on metal", "hydrogen": [{"nearest_O_Å": 2.623, "its_metals": "Ga at 1.52 Å (3 O)", "Bader_charge_e": -0.36}]}, "end_over_the_start_eV": {"r²SCAN": 0.89, "HSE06": 0.79, "DD-PBE0": 0.75, "HISS": 0.69, "HSE06, relaxed": 0.79}, "barrier_eV": {"r²SCAN": 1.36, "HSE06": 1.36, "DD-PBE0": 1.38, "HISS": 1.49, "HSE06, relaxed": 1.36}, "barrier's_range_across_methods": {"eV": 0.14, "percent_of_their_mean": 10}, "zero-point_change_eV": -0.03, "rates": {"100 °C": {"prefactor_THz": 15.0, "log10_of_the_rate_per_second": {"r²SCAN": -5.2, "HSE06": -5.2, "DD-PBE0": -5.4, "HISS": -7.0, "HSE06, relaxed": -5.2}, "range_in_decades": 1.8, "H's_rate_over_D's": 1.2}, "250 °C": {"prefactor_THz": 13.0, "log10_of_the_rate_per_second": {"r²SCAN": 0.0, "HSE06": 0.0, "DD-PBE0": -0.2, "HISS": -1.3, "HSE06, relaxed": 0.0}, "range_in_decades": 1.3, "H's_rate_over_D's": 1.1}, "400 °C": {"prefactor_THz": 12.0, "log10_of_the_rate_per_second": {"r²SCAN": 2.9, "HSE06": 2.9, "DD-PBE0": 2.8, "HISS": 1.9, "HSE06, relaxed": 2.9}, "range_in_decades": 1.0, "H's_rate_over_D's": 1.1}}}, {"hop": "H moves among the metals", "saddles_on_the_way": 1, "H_moves_Å": [3.83], "film's_change": {"furthest_move": "O by 0.93 Å", "move_over_0.5_Å": "3 O and 2 Zn", "bonds_broken": "2 Ga–O and 4 Zn–O", "bonds_made": "2 Ga–O and 3 Zn–O"}, "saddle": {"its_unstable_mode_moves_most": "H", "hydrogen": [{"nearest_O_Å": 2.189, "its_metals": "Zn at 1.55 Å (3 O), Zn at 2.15 Å (4 O)", "Bader_charge_e": -0.36}], "atoms_within_3.5_Å_of_the_moving_H_xyz": "H 0.00 0.00 0.00; Zn 0.59 -1.39 -0.33; Zn -0.86 1.91 -0.51; O -1.94 0.41 -0.93; O 0.34 1.53 1.62; O 2.20 -0.32 0.92; Ga 2.02 1.55 0.60; Zn 0.79 -0.13 2.52; O 0.50 -1.12 -2.37; O 0.94 2.62 -0.57; O -0.59 -1.42 2.51; Ga -1.36 -0.45 -2.62; In -2.96 -0.30 0.69; O 0.38 -3.11 0.38", "imaginary_wavenumber_cm⁻¹": 274}, "end": {"hydrogen_is": "H on metal", "hydrogen": [{"nearest_O_Å": 2.395, "its_metals": "Zn at 1.74 Å (3 O), In at 1.89 Å (5 O)", "Bader_charge_e": -0.42}]}, "end_over_the_start_eV": {"r²SCAN": 0.54, "HSE06": 0.5, "DD-PBE0": 0.48, "HISS": 0.46, "HSE06, relaxed": 0.5}, "barrier_eV": {"r²SCAN": 1.53, "HSE06": 1.54, "DD-PBE0": 1.54, "HISS": 1.55, "HSE06, relaxed": 1.54}, "barrier's_range_across_methods": {"eV": 0.02, "percent_of_their_mean": 1}, "zero-point_change_eV": 0.0, "rates": {"100 °C": {"prefactor_THz": 32.0, "log10_of_the_rate_per_second": {"r²SCAN": -7.2, "HSE06": -7.3, "DD-PBE0": -7.3, "HISS": -7.5, "HSE06, relaxed": -7.3}, "range_in_decades": 0.3, "H's_rate_over_D's": 1.3}, "250 °C": {"prefactor_THz": 34.0, "log10_of_the_rate_per_second": {"r²SCAN": -1.2, "HSE06": -1.3, "DD-PBE0": -1.3, "HISS": -1.4, "HSE06, relaxed": -1.3}, "range_in_decades": 0.2, "H's_rate_over_D's": 1.3}, "400 °C": {"prefactor_THz": 35.0, "log10_of_the_rate_per_second": {"r²SCAN": 2.1, "HSE06": 2.0, "DD-PBE0": 2.0, "HISS": 1.9, "HSE06, relaxed": 2.0}, "range_in_decades": 0.2, "H's_rate_over_D's": 1.3}}}]}], "note_on_the_runs": "A run of rough relaxations has up to four, with the time of all and the steps of the longest.", "run_times": ["rough r²SCAN relaxations of a search, in our DFT code, 16 runs (172 atoms): 67 to 593 s each on 8 vCPUs (AMD EPYC).", "rough r²SCAN bands, with their saddles and descents, in our DFT code, 78 runs (172 atoms): 101 to 3,138 s each on 8 vCPUs (AMD EPYC, Intel Xeon).", "rough r²SCAN relaxations of a search, in our DFT code, 2 runs (172 atoms): 581 to 937 s each on 4 vCPUs (Intel Xeon).", "r²SCAN saddle search and single point, in our DFT code, 7 runs (172 atoms): 196 to 1,179 s each on 8 vCPUs (AMD EPYC, Intel Xeon).", "single points in HSE06, DD-PBE0, HISS, with the search for lower states, in our DFT code, 6 runs (172 atoms): 40 to 64 s each on one H100.", "HSE06 saddle search and single point, in our DFT code, 4 runs (172 atoms): 31 to 40 s each on one H100.", "r²SCAN relaxation and single point, in our DFT code, 6 runs (172 atoms): 196 to 346 s each on 8 vCPUs (AMD EPYC, Intel Xeon).", "single points in HSE06, DD-PBE0, HISS, with the search for lower states, in our DFT code, 6 runs (172 atoms): 39 to 72 s each on one H200.", "HSE06 relaxation and single point, in our DFT code, 4 runs (172 atoms): 21 to 31 s each on one H200.", "the whole cell's rough r²SCAN force constants, by finite differences, in our DFT code, 6 runs (172 atoms): 197 to 215 s each on one H100.", "HSE06 relaxation and single point, in our DFT code, 2 runs (172 atoms): 27 to 30 s each on one H100.", "the whole cell's rough r²SCAN force constants, by finite differences, in our DFT code, 3 runs (172 atoms): 190 to 201 s each on one H200.", "HSE06 saddle search and single point, in our DFT code, 2 runs (172 atoms): 28 to 33 s each on one H200.", "single points in r²SCAN, HSE06, DD-PBE0, HISS, with the search for lower states, in our DFT code, 2 runs (172 atoms): 58 to 65 s each on one H100."]}